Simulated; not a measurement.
{"formula": "LaPtSnH2", "space_group": "P6_3/mmc", "property": "Mössbauer parameters", "of": {"nucleus": "119Sn"}, "method": {"name": "r²SCAN", "program": "dft", "known_error": "In our tests its isomer shifts missed 27 measured ones by 0.12 mm/s on average, and its splittings were typically a quarter off, and too large for tin(II)."}, "notes": ["The parameters are for atoms at rest. Velocities are for the γ ray of 23.87 keV. The splitting has the sign of eQVzz, for the excited level's tabulated quadrupole moment Q of −132 mb (Stone, IAEA, INDC(NDS)-0833, 2021).", "The isomer shift is against CaSnO₃ or SnO₂, from the density at the nucleus by a straight line that is fitted to the measured shifts of 27 sites. How well it ranks similar crystals hasn't been tested.", "Spin–orbit coupling is left out, which can move the gradients at and beside Pt and Sn. In our tests it moved some heavy elements' by next to nothing, and Bi's in Bi₂Se₃ by over half."], "values": {"sites": {"Sn": {"isomer_shift_mm_per_s": 1.77, "quadrupole_splitting_mm_per_s": -1.08, "Vzz_1e21_V_per_m2": 13.0, "asymmetry": 0, "Vzz_axis": "along c (towards a neighbouring H)"}}}, "structure": {"cell": {"a": 4.63, "c": 8.651}, "sites": [["La", "2a", 0, 0, 0], ["Pt", "2c", "1/3", "2/3", 0.25], ["Sn", "2d", "1/3", "2/3", 0.75], ["H", "4f", "1/3", "2/3", 0.054]], "relaxed_in": "r²SCAN", "starting_structure": "a calculated one, made by putting other elements into a structure from the Materials Project or the Crystallography Open Database and relaxing it with the learned potential PET-OMat"}, "ground_state": {"method": "r²SCAN", "program": "dft", "energy_above_hull_meV_per_atom": 0, "magnetic_order": "none"}, "notes_on_the_results": {"notes": ["By Löwdin's projections, Sn's valence shell holds 1.41 s and 2.94 p electrons, of which the p orbital along the axis of Vzz holds 0.87 electrons, and the two across it 1.04 each on average. These counts move charge from anions to cations, so they compare only between sites with like neighbours, and to about 0.03 electron. In our tests an imbalance of under 0.2 electron followed the gradient poorly. In a few test crystals an s electron was worth about +3.6 mm/s of shift, and a p electron −0.4."]}, "run_times": {"this_property": ["r²SCAN single point with electric field gradients (10 atoms, 3,000 k-points): 16 s on 16 vCPUs (Intel Xeon).", "r²SCAN single point with electric field gradients (10 atoms, 1,568 k-points): 23 s on 4 vCPUs (Intel Xeon).", "r²SCAN single point (10 atoms, 726 k-points): 33 s on 4 vCPUs (Intel Xeon).", "Together these used 8.0 vCPU-minutes."]}}